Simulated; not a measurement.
{"formula": "MnPd5Sn", "space_group": "P4/mmm", "property": "plasma frequency and Fermi velocity", "method": {"name": "r²SCAN", "program": "The DFT code and BoltzTraP2 26.3.1", "known_error": "In our tests on 28 metals, its plasma frequencies missed the measured ones by 13% in the median and were mostly too high, most of all in the magnets Fe and FeSn, at 1.7 and 2.6 times the measured."}, "notes": ["BoltzTraP2 interpolated the bands from 440 irreducible k-points. The sums over the Fermi surface are at 300 K, without spin–orbit coupling. The plasma frequency is Drude's, unscreened. All electrons are taken to have one mean free path λ, which isn't calculated. Correlations that make electrons heavier are left out.", "These are the figures of the magnetic order that is given, and can change much with that order.", "The remaining notes are on the crystal's structure and ground state.", "r²SCAN can give a metal moments that are too large, or that the real one lacks, and can choose the wrong order."], "structure": {"cell": {"a": 3.959, "c": 7.437}, "sites": [["Mn", "1a", 0, 0, 0], ["Pd", "1c", 0.5, 0.5, 0], ["Pd", "4i", 0, 0.5, 0.2595], ["Sn", "1d", 0.5, 0.5, 0.5]], "relaxed_in": "r²SCAN", "starting_structure": "a calculated one from the Alexandria database"}, "values": {"plasma_frequency_eV": 5.33, "rms_fermi_velocity_1e5_m_per_s": 6.6, "resistivity_times_mean_free_path_1e-16_ohm_m2": 12.8, "lowest_plasma_frequency_eV": 5.12, "highest_plasma_frequency_eV": 5.73, "resistivity_times_mean_free_path_along_best_axis_1e-16_ohm_m2": 11.9, "resistivity_times_mean_free_path_along_worst_axis_1e-16_ohm_m2": 13.3, "spin_polarisation_of_current_percent": 28}, "ground_state": {"method": "r²SCAN", "program": "dft", "energy_above_hull_meV_per_atom": 78, "magnetic_order": "ferromagnetic"}, "notes_on_the_results": {"notes": ["The plasma frequency is 5.12 eV in the ab plane and 5.73 along c, with a root mean square of 5.33.", "The resistivity times λ is 13.3 × 10⁻¹⁶ Ω m² in the ab plane and 11.9 along c, with a harmonic mean of 12.8.", "The mean plasma frequency is 4.26 eV for the majority spin and 3.21 eV for the minority spin, which add in squares. In these sums the two spins have 0.22 and 0.20 states per eV and atom, with root-mean-square velocities of 7.28 and 5.76 × 10⁵ m/s. With one relaxation time, the current's spin polarisation is 28%, in favour of the majority spin."]}, "run_times": {"this_property": ["r²SCAN single point with band energies, 5 runs (7 atoms, 784 k-points, spin-polarised): from 18 s to 39 s (both of those: bands at 320 k-points) on 16 vCPUs, summing to 2.3 min.", "BoltzTraP2, band interpolation and Boltzmann transport, 3 runs (7 atoms): from 20 s (9 bands, 75 irreducible k-points) to 23 s (10 bands, 440 irreducible k-points) on 4 vCPUs (AMD EPYC), summing to 65 s.", "Together these used 41 vCPU-minutes."]}}